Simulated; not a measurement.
{"formula": "Nb2CS2", "space_group": "R-3m", "property": "surface energy and work function", "of": {"face": "(0 0 0 1)", "termination": "S, with Nb at 1.62 Å beneath it as cut"}, "method": {"name": "r²SCAN+rVV10 on a slab", "program": "dft", "known_error": "In our r²SCAN tests, work functions were 0.2 eV too low on average and up to 0.7 (37 faces of 16 crystals), and five elements' mean surface energies within 21% of measurement; compounds' are untested."}, "notes": ["The surface stress is rough: in our test on one face of a metal, it went from 0.8 to 1.9 N/m with the mesh and the thickness.", "Layers, chains or molecules can stay where the learned potential left them, with forces under the limit, so the outer atoms' moves are unsure.", "The cut breaks no bond between nearest neighbours.", "The slab is bare and stoichiometric. A learned potential (PET-OMat) chose its cut and starting positions, from which r²SCAN+rVV10 relaxed it. A reconstruction may have been missed, and no other thickness was tried."], "values": {"surface_energy_J_per_m2": 0.21, "cleavage_energy_meV_per_A2": 26.3, "work_function_eV": 5.79, "tensile_surface_stress_averaged_over_directions_N_per_m": 0.2, "outer_atoms_move_out_from_slab_middle_A": {"S": 0.03}}, "structure": {"cell": {"a": 3.283, "c": 25.682}, "sites": [["Nb", "6c", 0, 0, 0.3797], ["C", "3a", 0, 0, 0], ["S", "6c", 0, 0, 0.2241]], "relaxed_in": "r²SCAN+rVV10", "starting_structure": "a calculated one from the Materials Project", "slab": {"atoms": 10, "thickness_A": 17.1, "surface_cell": {"a": 3.28, "b": 3.28, "gamma": 120.0}}}, "ground_state": {"method": "r²SCAN+rVV10", "program": "dft", "energy_above_hull_meV_per_atom": 36, "magnetic_order": "none"}, "run_times": {"this_property": ["The learned potential PET-OMat, first guess at the structure, which DFT may not use (5 atoms): 12 s on 4 vCPUs (AMD EPYC).", "The learned potential PET-OMat, screening and relaxations of candidate slabs (at most 112 atoms, 14 faces): 4.1 min on 16 vCPUs (AMD EPYC).", "r²SCAN+rVV10 relaxation in a fixed cell (10 atoms, 121 k-points, cell with vacuum, 4 steps): 7 s on 16 vCPUs (AMD EPYC).", "r²SCAN+rVV10 single point, 2 runs: 15 s (10 atoms, 289 k-points, cell with vacuum) and 34 s (5 atoms, 2,312 k-points) on 4 vCPUs (AMD EPYC).", "Together these used 71 vCPU-minutes."]}}